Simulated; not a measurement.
{"formula": "CaLaBi", "space_group": "I4/mmm", "property": "relaxed structure and formation energy", "method": {"name": "r²SCAN+rVV10", "program": "dft", "known_error": "On compounds with a large volume per atom in our tests, it missed measured formation enthalpies by 0.06 eV per atom and volumes by 1.7% on average. Its competing phases and elements may have used any of our builds. Put on one zero, their energies agreed within 0.13 meV per atom in nine of ten, but about one magnetic run in fifty ended in another state."}, "notes": ["A learned potential took the relaxation's first steps, and DFT finished it. No distortion of lower symmetry was looked for, except any that an order of spins or orbitals brings, so the crystal may be unstable against one.", "The values with spin–orbit coupling rest on a further run, with no atom moved and the spins started along c. All the others leave it out. In our tests on four compounds of Pb, formation energies lay 0.12 eV per atom below measured enthalpies on average without the coupling, and 0.03 below with it.", "The hull is built from a list of measured and predicted phases of these elements, in the same method. Most of those were relaxed by a learned potential and then loosely by DFT, which in a few left the potential's cell as it was.", "Without spin–orbit coupling, which lowers free atoms of Tl, Pb, Bi and Po, the cohesive energy is too high.", "The states at the Fermi level are averaged over about 0.1 eV.", "The formation energy is relative to fcc Ca, double hcp La and rhombohedral Bi."], "caution": "Some of these results are doubtful; see the notes after them.", "values": {"formation_energy_eV_per_atom": -0.906, "energy_above_hull_meV_per_atom": 27, "cohesive_energy_eV_per_atom": 3.9, "band_gap_eV": 0.0, "states_at_fermi_level_per_eV_per_atom": 0.63, "unenhanced_sommerfeld_coefficient_mJ_per_K2_per_mol_of_atoms": 1.5, "density_g_per_cm3": 6.56, "volume_Å3_per_atom": 32.75, "magnetic_order": "ferromagnetic", "kind_of_order_is_decided_in_this_method": false, "net_moment_μB_per_formula_unit": 0.45, "formation_energy_with_spin_orbit_eV_per_atom": -0.884, "band_gap_with_spin_orbit_eV": 0.0, "states_at_fermi_level_with_spin_orbit_per_eV_per_atom": 0.65, "dimensions_of_bonding": 3, "is_polar": false, "nearest_neighbours_Å": {"Ca–Bi": 3.23, "La–La": 3.32}, "neighbours": {"Ca": "5 Bi (1 at 3.23 and 4 at 3.37 Å) and 4 La at 3.94 Å", "La": "4 La at 3.32 Å, 4 Bi at 3.45 Å and 4 Ca at 3.94 Å [distorted cuboctahedron]", "Bi": "5 Ca (1 at 3.23 and 4 at 3.37 Å) and 4 La at 3.45 Å"}, "lowest_mixture_of_other_formulas": [{"formula": "Ca2Bi", "space_group": "I4/mmm", "share_of_atoms": 0.5, "formation_energy_eV_per_atom": -0.938, "structure_is_from": "the Materials Project"}, {"formula": "La2Bi", "space_group": "I4/mmm", "share_of_atoms": 0.5, "formation_energy_eV_per_atom": -0.93, "structure_is_from": "the Materials Project"}], "energy_above_that_mixture_meV_per_atom": 27}, "structure": {"cell": {"a": 4.688, "c": 17.876}, "sites": [["Ca", "4e", 0, 0, 0.1772], ["La", "4c", 0, 0.5, 0], ["Bi", "4e", 0, 0, 0.3581]], "relaxed_in": "r²SCAN+rVV10", "before_relaxation": {"source": "a calculated one, made by putting other elements into a structure from the Materials Project or the Crystallography Open Database and relaxing it with the learned potential PET-OMat", "space_group": "I4/mmm", "cell": {"a": 4.765, "c": 17.917}, "sites": [["Ca", "4e", 0, 0, 0.1769], ["La", "4c", 0, 0.5, 0], ["Bi", "4e", 0, 0, 0.3591]]}}, "notes_on_the_results": {"notes": ["Another state ties with parallel spins, which are shown by convention.", "Another structure of this formula, one from OQMD in space group I4/mmm too but with its atoms arranged differently, lies 22 meV per atom below the crystal. That structure has a formation energy of −0.928 eV per atom and 33.1 Å³ per atom, and is listed with 6 atoms in its primitive cell. On its own mesh of k-points, that structure's gap is zero in r²SCAN+rVV10 (a full calculation may find another magnetic order, and a gap that differs by about 1 eV).", "The magnetic order is undecided, since the lowest states are too close to rank with confidence. DFT often gives a metal weak moments that the real one lacks, so this one's may not be real."]}, "run_times": {"relaxation_and_ground_state": ["The learned potential PET-MAD, first guess at the structure, which DFT may not use (6 atoms): 15 s on 4 vCPUs (AMD EPYC).", "r²SCAN+rVV10 single point, 16 runs: from 8 s (6 atoms, 243 k-points, spin-polarised, light settings) to 71 s (12 atoms, 256 k-points, spin-polarised) on 4 vCPUs, summing to 6.3 min.", "r²SCAN+rVV10 single point (12 atoms, 100 k-points, spin-polarised, light settings): 15 s on 16 vCPUs (AMD EPYC).", "r²SCAN+rVV10 single point (12 atoms, 100 k-points, spin-polarised, light settings): 3 s on one H100 GPU.", "r²SCAN+rVV10 relaxation (6 atoms, 243 k-points, 5 steps): 6 s on 16 vCPUs (AMD EPYC).", "r²SCAN+rVV10 single point with band energies (6 atoms, 512 k-points, bands at 127 k-points, spin-polarised): 24 s on 16 vCPUs (AMD EPYC).", "r²SCAN+rVV10 single point with density of states (6 atoms, 147 k-points, 1,176-point k-mesh for the density of states, spin-polarised): 18 s on 4 vCPUs (AMD EPYC 9R45).", "r²SCAN+rVV10+SOC single point with density of states (6 atoms, 147 k-points, 1,176-point k-mesh for the density of states): 3.2 min on 4 vCPUs (AMD EPYC 9R45).", "Together these used 52 vCPU-minutes and 3 s of an H100."]}}